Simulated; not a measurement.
{"formula": "Tl2NpTe2O8", "space_group": "P-1", "property": "Mössbauer parameters", "of": {"nucleus": "237Np"}, "method": {"name": "r²SCAN", "program": "dft", "known_error": "In our tests its isomer shifts missed 6 measured ones by 6 mm/s on average, of a range of 92."}, "notes": ["The parameters are for atoms at rest. They are calculated with harder PAW data than usual. Velocities are for the γ ray of 59.54 keV. They are calculated without the U, on the structure and in the magnetic order that r²SCAN+U gave. The coupling is eQVzz, for the ground level's tabulated quadrupole moment Q of +3886 mb (Stone, IAEA, INDC(NDS)-0833, 2021).", "The isomer shift is against NpAl₂, from the density at the nucleus by a straight line that is fitted to the measured shifts of 6 sites. So few sites, of which only one is in a metal, make the known error itself unsure. The one of Np(VI) was missed by 16 mm/s when it was left out of the fit. We haven't compared this nucleus's calculated couplings with measured ones.", "Spin–orbit coupling is left out, which can move the gradients at and beside Tl, Np and Te. In our tests it moved some heavy elements' by next to nothing, and Bi's in Bi₂Se₃ by over half.", "The gradients are those of the magnetic state, whose order, uneven filling of the orbitals or slight distortion can give a site a gradient or an asymmetry that the structure's symmetry forbids.", "The remaining notes are on the crystal's structure and ground state.", "The ground state's moments on neptunium are the spins alone, without the orbital moments that spin–orbit coupling brings. The real moments on neptunium, and their order, may be quite different, or they may vanish.", "With spin–orbit coupling a gap in r²SCAN+U is usually too narrow, so it needn't be nearer the real one than the gap without.", "r²SCAN+U can choose the wrong magnetic order, or give one to a crystal that really has none."], "caution": "The crystal's structure or ground state is in some doubt; see the notes after the results.", "values": {"sites": {"Np": {"isomer_shift_mm_per_s": -52, "quadrupole_coupling_mm_per_s": null}}}, "structure": {"cell": {"a": 7.529, "b": 7.957, "c": 9.084, "alpha": 92.83, "beta": 107.94, "gamma": 108.1}, "sites": [["Tl", "2i", 0.037, 0.418, 0.1844], ["Tl", "2i", 0.2865, 0.4304, 0.5978], ["Np", "2i", 0.1203, 0.9412, 0.2154], ["Te", "2i", 0.3334, 0.9067, 0.6301], ["Te", "2i", 0.3868, 0.2863, 0.9837], ["O", "2i", 0.0168, 0.0776, 0.3027], ["O", "2i", 0.1657, 0.7864, 0.4291], ["O", "2i", 0.1682, 0.1436, 0.05], ["O", "2i", 0.1764, 0.3044, 0.814], ["O", "2i", 0.2269, 0.8086, 0.1286], ["O", "2i", 0.2795, 0.7144, 0.737], ["O", "2i", 0.4243, 0.1124, 0.3784], ["O", "2i", 0.4314, 0.4958, 0.1175]], "relaxed_in": "r²SCAN+U (U = 1 eV on Np)", "starting_structure": "a guess, made by putting other elements into another crystal's structure, and relaxing or resizing it with learned potentials"}, "ground_state": {"method": "r²SCAN+U", "program": "dft", "energy_above_hull_meV_per_atom": 14, "magnetic_order": "antiferromagnetic"}, "notes_on_the_results": {"notes": ["At Np the calculation gives a quadrupole coupling eQVzz of +204.31 mm/s, from Vzz = +104 towards a neighbouring O and η = 0.24, with Vzz in 10²¹ V/m².", "No quadrupole coupling is given as a value, since the f shell may be partly filled, and this calculation can't be relied on for which of its orbitals are filled.", "No hyperfine field is given, since at Np it usually comes mostly from the 5f electrons' orbital moment, which needs spin–orbit coupling.", "The remaining notes are on the crystal's structure and ground state.", "The electrons with a U may settle in several states, and this is the lowest that a search found in this cell."]}, "run_times": {"this_property": ["r²SCAN single point, 2 runs (26 atoms, spin-polarised): 65 s (80 k-points) and 1.7 min (3×3×3 k-mesh) on 16 vCPUs.", "r²SCAN single point with electric field gradients (26 atoms, 80 k-points, spin-polarised, 800 eV cutoff): 13 min on 16 vCPUs (Intel Xeon).", "Together these used 4.1 vCPU-hours."]}}